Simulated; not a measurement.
{"fragment": "PH", "formula": "PH", "face": "Ru(0001)", "about": "Part of a network of reactions for the thermal atomic layer deposition of Ru on itself. The slab was cut from the crystal at rev-vdW-DF2's lattice (a = 2.711, c = 4.276 Å), and is 6.4 Å thick, with its lowest 50% of atoms held. In rev-vdW-DF2's tests of this slab with Cl, CO and an adatom, a finer k-mesh than the energies' moved an energy of adsorption by up to 0.01 eV (0.5%), a wider cell (where the site was the same) by 0.01 eV (0.6%), and more held layers by 0.07 eV (3.3%), where the percentages are of those energies' mean size.", "method": "Plane-wave PAW DFT. rev-vdW-DF2 made the structures and vibrations, from starts that learned potentials proposed, and r²SCAN+rVV10, optB88-vdW and RPBE are single points on those structures. optB88-vdW is close kin to rev-vdW-DF2, so their agreement shows little, and RPBE has no dispersion, so it binds large fragments too weakly. A star marks what is adsorbed. Each fragment is alone in its cell on a clean face, where a film that grows is crowded and rough. Energies are electronic, with no zero-point energy unless they say so. The slab is Ru64, with its lowest 32 atoms held, in a cell of 1.02 nm² by 22.5 Å, with a dipole correction. Its k-mesh is 2×2 shifted for structures and 3×3 shifted for energies, which are extrapolated from a Gaussian smearing of 0.2 eV. Each energy had a search for lower electronic states. rev-vdW-DF2's also tested for a magnet, and the other methods have spin only where it found one. Free molecules and solids were relaxed in rev-vdW-DF2 too, in cells and meshes of their own, and each method has one cutoff for them and the slab. Atoms count as bonded within 1.22 times the sum of their covalent radii plus 0.1 Å, and hollows of different stacking aren't told apart. Wavenumbers are with the slab held still, so by the reduced mass the stretch of a bond to one of its atoms is too low, by up to about half where that atom is much the lighter.", "search": "The learned potential PET-MAD relaxed 32 starts, which were made by docking it at random sites. It then tried 16 changes to the lowest. Another learned potential relaxed 48 more starts. DFT relaxed 2 of the proposed structures.", "known_errors": ["Against 9 binding energies of H, O and small molecules on Ru, Rh and Ir, derived from measurements, the mean absolute error was 0.33 eV (29% of the mean size) in rev-vdW-DF2, 0.49 (43%) in r²SCAN+rVV10, 0.33 (29%) in optB88-vdW and 0.29 (25%) in RPBE. In rev-vdW-DF2, all of them were too strong. RPBE's error is mostly that of NH₃ and two alkanes, which it binds too weakly or not at all. In rev-vdW-DF2, 7 differences between them of over 0.2 eV (0.61 on average) were 25% off, and 100% had the right sign. So rev-vdW-DF2 missed our pass mark (0.2 eV and 25%, with differences under 50% off and 85% right in sign). Trends between faces are barely tested. No measured case had a halogen, a precursor or a large ligand, or was on Mo or a compound.", "A random 75 early fragments were searched again, about three times as hard and from another seed. In rev-vdW-DF2 that found a state over 0.1 eV lower (3% of a mean formation energy) in 6 of them, by at most 0.8 eV. The larger ones among them had had about 50 to 65 starts on PET-MAD, where later ones have 112."], "first_starts_that_became_something_else_on_PET-MAD": {"H* + P*": 14}, "formation_energy_eV": {"reaction": "PH3(g) → PH* + H2(g)", "rev-vdW-DF2": -2.28, "r²SCAN+rVV10": -2.5, "optB88-vdW": -2.16, "RPBE": -1.74, "range": "0.76 eV, 35% of their mean size (0.34 eV without RPBE)", "signs": "agree"}, "in_rev-vdW-DF2": {"bonded": "P to 3 Ru", "bonds_to_the_slab_Å": {"P1–Ru(s)": [2.3, 2.3, 2.3]}, "own_bonds_Å": {"P1–H2": 1.43}, "bader_charge_e": -0.12, "bader_charges_e": {"P1": 0.28, "H2": -0.4}, "work_function_eV": {"clean": 5.3, "with_it": 5.05}, "d_band_centre_of_the_bonded_atoms_when_clean_eV": -1.46, "largest_move_of_a_slab_atom_Å": 0.11, "wavenumbers_cm-1": "230 233 360 447 452 2249", "poses_and_their_eV_above_it_on_the_structures_mesh": [["P to 3 Ru", 0.0], ["P to 3 Ru", 0.14]], "structure_Å": "P1 0.00 0.00 1.65; H2 0.01 -0.01 3.08; Ru(s) -1.43 -0.83 0.06; Ru(s) 1.43 -0.83 0.05; Ru(s) 0.00 1.66 0.06"}, "run_times": ["a search for a fragment's poses with the learned potential PET-MAD (66 atoms): 96 s on 16 vCPUs (AMD EPYC).", "relaxations with a learned potential, and not DFT (66 atoms): 4 s on one shared H100.", "rev-vdW-DF2 relaxation of a slab, 3 runs (64 to 66 atoms): 29 to 62 s each on 16 vCPUs (AMD EPYC).", "rev-vdW-DF2 single point on a slab, with a search for lower electronic states, 3 runs (64 to 66 atoms): 16 to 337 s each on 16 vCPUs (AMD EPYC).", "r²SCAN+rVV10 single point on a slab, with a search for lower electronic states, 2 runs (64 to 66 atoms): 130 to 195 s each on 16 vCPUs (AMD EPYC).", "optB88-vdW single point on a slab, with a search for lower electronic states, 2 runs (64 to 66 atoms): 32 to 64 s each on 16 vCPUs (AMD EPYC).", "RPBE single point on a slab, with a search for lower electronic states, 2 runs (64 to 66 atoms): 24 to 44 s each on 16 vCPUs (AMD EPYC).", "rev-vdW-DF2 force constants of an adsorbate by finite differences in the DFT code (66 atoms): 230 s on 16 vCPUs (AMD EPYC)."]}